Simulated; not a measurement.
{"material": "amorphous SiO₂/largely crystalline HfO₂ with an oxide layer of 75% Sc and 25% Al", "family": "dipole layers between amorphous silica and largely crystalline hafnia", "design": {"dopant": "Sc", "codopant": "Al", "share": 25}, "added_cations_1e14_per_cm2": {"Al": 1.81, "Sc": 5.44}, "method": "Learned potentials made this structure. NEP89 quenched the two films, and PET-MAD relaxed them, and then, with every mass set to 25 u, melted the middle of the stack at 5000 K, held it at 3200 K for 4.5 ps, cooled it to 1400 K in 9 ps and then to 100 K, and relaxed it. r²SCAN at 500 eV (PAW, Γ point, dipole correction) then relaxed it for up to 12 steps, towards 0.12 eV/Å. Atoms tagged 0 stayed where the potentials put them, and those tagged 2 moved as one body. The undoped stacks' and crystalline oxides' values were calculated beforehand in the DFT code, with the same PAW files. A threshold shift is the vacuum step of a blank, which is the same stack with a layer of HfO₂, less this stack's.", "check_against_measurements": "This method missed its check: for six elements, differences between mean shifts were 0.32 V off, where 0.25 was allowed and predicting no change gives 0.44. That supports a large change's direction, and not its size. The other quantities are unchecked. Measured with Al alone, in other stacks: +40 mV for each 10¹⁴/cm² (Suarez-Segovia et al., IEEE Electron Device Letters), and +0.12 V for 0.56 nm of its oxide (Zheng et al., IEEE Transactions on Electron Devices, 2022). Measured with Sc alone, in other stacks: −0.05 V for a whole film of its oxide, with fixed charge taken out (Adachi et al., ECS Transactions 11(4), 157, 2007).", "limits": "There is no silicon channel, gate metal or fixed charge, and the layer was put at the interface by hand. The potentials have no explicit long-range electrostatics. PET-MAD's energies favour large dipoles more than r²SCAN's do, so it probably exaggerates differences between layers. The slab's free faces can set its gap. The melt's height is fixed by an assumed volume for each oxide, which the added thickness mostly repeats.", "note": "This is one small glass. Its step scatters from glass to glass by 0.6 to 1.2 V, depending on the layer, so only the mean of many is a prediction. A state's shares are as the DFT code divides it among the atoms, and another division would give other shares.", "zero_of_the_shifts": "The blank only adds HfO₂ to HfO₂, which should shift nothing, yet its vacuum step lies 0.26 ± 0.05 V from that of the stack with no layer, for an unknown cause. So the zero of these shifts is unsure by about that much, and those from the blank were mostly more negative than the measured ones. This layer's mean shift is negative from the blank and positive from the stack with no layer, so the calculation doesn't show which way it moves a threshold.", "threshold_shift_of_all_cells_V": {"mean": -0.063, "standard_error": 0.067, "cells": 127, "mean_from_the_stack_with_no_layer": 0.198}, "r2SCAN": {"vacuum_step_hafnia_less_silica_eV": -1.465, "slab_gap_eV": 4.047, "highest_filled_state_shares": {"O": 0.93, "Si": 0.01, "Hf": 0.01, "Sc": 0.05, "Al": 0.0}, "lowest_empty_state_shares": {"O": 0.4, "Si": 0.0, "Hf": 0.6, "Sc": 0.0, "Al": 0.0}, "threshold_shift_V": -0.376, "largest_force_left_eV_per_angstrom": 0.105, "dopants": {"Al": {"effective_coordination_number": 3.74, "oxygen_bond_angstrom": 1.749, "share_of_its_oxygens_on_Si": 0.43, "share_of_its_oxygens_on_Hf": 0.43}, "Sc": {"effective_coordination_number": 4.16, "oxygen_bond_angstrom": 2.022, "share_of_its_oxygens_on_Si": 0.33, "share_of_its_oxygens_on_Hf": 0.57}}, "Si_O_Si_bridges": 44, "oxygens_on_one_Si": 8, "O_O_bonds": 0}, "structure_from_the_learned_potentials": {"cell_angstrom": [10.5, 10.5, 29.0], "elements": "O Si O Si O O Si Si O Si O Si O O O O Si O O O O Si Si O O O Si O O O O O Si O O O O Si O O O O Si O O Si Si Si O O O Si O O Si O O O O O O Si Si O O O O O Si Si Si Si O Hf O O Hf O O O Hf Hf O O O Hf O Hf O Hf O O Hf O O O O Hf O O O O O Hf Hf O O Hf Hf O O Hf Hf O Hf O O Hf O O O O O O O O Hf O Hf O Hf O O O O O O Hf O O O Hf Hf Hf Sc O O O O O Sc Al Sc O O O Al Sc O Sc O O Sc O", "tags": "00111000011111000101011110011001010101110110101111110011011000000000001111222222211212111121222212111111212122222222212111122221112212121111211111111111111111111111", "positions_angstrom": [[10.264, 2.8, 5.668], [2.263, 7.018, 7.213], [5.504, 6.795, 14.737], [7.638, 0.369, 12.444], [3.491, 6.421, 11.376], [3.798, 2.827, 8.458], [10.419, 5.594, 7.708], [8.931, 3.667, 6.177], [3.517, 6.931, 6.21], [6.756, 7.004, 13.755], [5.098, 1.616, 10.297], [3.784, 2.56, 10.052], [8.626, 4.247, 11.356], [4.865, 9.622, 11.001], [2.628, 7.058, 8.793], [5.298, 7.05, 8.033], [6.586, 6.3, 8.626], [8.628, 9.931, 13.276], [7.691, 7.498, 8.691], [8.781, 6.699, 10.961], [1.378, 5.684, 7.029], [1.394, 1.464, 11.669], [5.286, 9.402, 12.544], [9.137, 2.228, 10.03], [0.489, 0.222, 11.205], [4.754, 1.205, 6.516], [3.985, 2.627, 6.853], [7.226, 0.078, 10.855], [2.327, 1.008, 12.91], [5.816, 10.239, 8.487], [1.142, 0.468, 6.298], [6.312, 8.176, 12.714], [9.658, 3.0, 8.738], [3.986, 9.189, 13.544], [2.437, 2.69, 6.305], [2.12, 4.838, 13.068], [10.167, 6.987, 8.485], [7.675, 5.545, 11.303], [3.796, 3.893, 10.951], [6.115, 0.194, 13.17], [7.506, 3.908, 5.391], [1.782, 8.49, 10.786], [5.779, 0.156, 10.08], [3.308, 9.922, 7.608], [0.29, 2.659, 11.996], [5.055, 7.336, 6.446], [0.65, 9.492, 10.188], [9.074, 7.518, 9.562], [6.556, 5.622, 10.125], [8.198, 1.889, 12.483], [9.638, 8.909, 10.092], [3.542, 4.95, 12.179], [1.452, 8.335, 6.705], [1.031, 9.946, 8.705], [2.253, 6.958, 10.4], [2.4, 1.821, 10.457], [5.306, 8.948, 6.223], [1.021, 6.018, 10.789], [7.041, 5.73, 12.778], [5.923, 6.235, 5.581], [10.247, 4.506, 8.89], [1.723, 9.815, 7.283], [6.281, 4.722, 6.152], [6.855, 5.044, 7.641], [4.933, 3.802, 6.224], [8.547, 2.899, 7.56], [9.44, 5.187, 6.487], [0.447, 2.175, 8.153], [0.943, 2.064, 6.584], [4.836, 10.209, 7.181], [2.868, 0.034, 14.09], [9.195, 2.745, 11.568], [0.516, 2.658, 19.662], [4.055, 4.255, 18.153], [0.555, 6.521, 23.546], [0.549, 8.963, 23.607], [9.304, 2.575, 23.185], [2.3, 6.57, 21.587], [4.05, 6.52, 23.544], [2.301, 1.322, 21.603], [2.3, 7.816, 23.176], [5.785, 1.7, 19.477], [4.02, 4.331, 16.092], [9.301, 9.295, 21.794], [9.301, 2.978, 17.851], [5.803, 2.575, 23.185], [2.322, 3.025, 17.929], [7.542, 4.152, 18.024], [5.818, 5.582, 17.946], [5.984, 6.768, 19.466], [5.798, 6.574, 21.586], [2.71, 7.064, 15.284], [0.554, 5.157, 22.069], [2.301, 4.04, 21.788], [7.552, 8.963, 23.609], [0.552, 3.719, 23.604], [0.038, 8.579, 16.375], [9.301, 7.818, 23.178], [7.451, 0.202, 19.919], [7.608, 5.382, 19.896], [2.548, 8.317, 18.364], [5.794, 3.105, 17.903], [0.637, 4.575, 16.024], [2.159, 6.714, 19.461], [4.051, 10.409, 22.085], [0.611, 0.146, 19.962], [9.304, 6.57, 21.59], [0.576, 4.085, 18.096], [7.553, 10.411, 22.088], [5.803, 4.045, 21.79], [7.553, 1.277, 23.562], [2.302, 2.572, 23.185], [0.551, 10.409, 22.086], [9.305, 4.041, 21.786], [7.555, 5.157, 22.067], [0.555, 1.276, 23.562], [4.05, 8.961, 23.606], [9.272, 1.546, 19.433], [4.053, 1.275, 23.561], [4.016, 0.255, 19.906], [4.042, 5.741, 19.855], [2.271, 5.518, 17.927], [7.566, 2.71, 19.631], [5.803, 9.299, 21.798], [7.555, 3.72, 23.6], [5.802, 1.326, 21.603], [5.801, 7.817, 23.176], [5.376, 8.517, 18.887], [0.637, 9.517, 18.201], [0.332, 7.905, 19.4], [4.051, 5.156, 22.069], [2.3, 9.295, 21.794], [5.686, 0.492, 17.798], [9.302, 1.322, 21.604], [9.326, 10.486, 18.077], [7.55, 6.522, 23.54], [4.054, 2.836, 19.73], [2.302, 1.643, 19.477], [0.546, 5.356, 19.885], [7.405, 9.803, 16.083], [4.051, 3.718, 23.601], [9.367, 5.471, 15.371], [4.003, 9.691, 18.047], [9.295, 6.628, 19.464], [7.33, 9.644, 18.167], [3.778, 0.875, 15.057], [8.102, 7.235, 14.649], [1.69, 9.582, 14.583], [7.597, 4.648, 15.982], [4.581, 4.664, 13.355], [8.848, 9.103, 15.06], [4.216, 7.916, 15.06], [0.288, 5.581, 12.576], [6.252, 2.34, 15.092], [7.812, 7.829, 18.956], [0.24, 6.848, 14.232], [1.205, 8.01, 15.139], [5.724, 0.616, 15.58], [9.373, 5.577, 17.767], [2.431, 5.015, 15.164], [9.543, 4.562, 13.73], [2.201, 0.307, 17.89], [5.735, 4.145, 14.977], [4.555, 9.115, 16.222]]}, "structure_after_r2SCAN": {"cell_angstrom": [10.5, 10.5, 29.0], "elements": "O Si O Si O O Si Si O Si O Si O O O O Si O O O O Si Si O O O Si O O O O O Si O O O O Si O O O O Si O O Si Si Si O O O Si O O Si O O O O O O Si Si O O O O O Si Si Si Si O Hf O O Hf O O O Hf Hf O O O Hf O Hf O Hf O O Hf O O O O Hf O O O O O Hf Hf O O Hf Hf O O Hf Hf O Hf O O Hf O O O O O O O O Hf O Hf O Hf O O O O O O Hf O O O Hf Hf Hf Sc O O O O O Sc Al Sc O O O Al Sc O Sc O O Sc O", "tags": "00111000011111000101011110011001010101110110101111110011011000000000001111222222211212111121222212111111212122222222212111122221112212121111211111111111111111111111", "positions_angstrom": [[10.264, 2.8, 5.668], [2.263, 7.018, 7.213], [5.346, 6.862, 14.594], [7.596, 0.401, 12.335], [3.495, 6.522, 11.335], [3.798, 2.827, 8.458], [10.419, 5.594, 7.708], [8.931, 3.667, 6.177], [3.517, 6.931, 6.21], [6.62, 7.106, 13.654], [5.062, 1.701, 10.309], [3.719, 2.601, 10.038], [8.386, 4.158, 11.249], [4.767, 9.724, 10.927], [2.628, 7.058, 8.793], [5.298, 7.05, 8.033], [6.586, 6.3, 8.626], [8.567, 9.887, 13.078], [7.691, 7.498, 8.691], [8.806, 6.636, 10.944], [1.378, 5.684, 7.029], [1.358, 1.533, 11.62], [5.179, 9.502, 12.46], [9.162, 2.198, 10.018], [0.485, 0.242, 11.229], [4.754, 1.205, 6.516], [3.985, 2.627, 6.853], [7.178, 0.144, 10.764], [2.356, 1.215, 12.858], [5.816, 10.239, 8.487], [1.142, 0.468, 6.298], [6.17, 8.247, 12.594], [9.658, 3.0, 8.738], [3.889, 9.355, 13.474], [2.437, 2.69, 6.305], [2.057, 5.052, 13.016], [10.167, 6.987, 8.485], [7.614, 5.548, 11.289], [3.61, 3.968, 10.867], [6.066, 0.264, 13.07], [7.506, 3.908, 5.391], [1.771, 8.528, 10.799], [5.72, 0.239, 10.038], [3.308, 9.922, 7.608], [0.253, 2.716, 11.956], [5.055, 7.336, 6.446], [0.636, 9.522, 10.194], [9.076, 7.512, 9.556], [6.491, 5.684, 10.13], [8.21, 1.882, 12.478], [9.638, 8.895, 10.117], [3.465, 5.042, 12.095], [1.452, 8.335, 6.705], [1.031, 9.946, 8.705], [2.258, 7.018, 10.369], [2.345, 1.819, 10.379], [5.306, 8.948, 6.223], [1.031, 6.056, 10.684], [6.989, 5.816, 12.748], [5.923, 6.235, 5.581], [10.247, 4.506, 8.89], [1.723, 9.815, 7.283], [6.281, 4.722, 6.152], [6.855, 5.044, 7.641], [4.933, 3.802, 6.224], [8.547, 2.899, 7.56], [9.44, 5.187, 6.487], [0.447, 2.175, 8.153], [0.943, 2.064, 6.584], [4.836, 10.209, 7.181], [2.789, 0.193, 14.033], [9.156, 2.77, 11.539], [0.342, 3.054, 19.419], [3.903, 4.64, 17.924], [0.378, 6.969, 23.252], [0.373, 9.411, 23.314], [9.128, 3.023, 22.891], [2.124, 7.018, 21.294], [3.874, 6.968, 23.251], [2.125, 1.77, 21.31], [2.124, 8.264, 22.883], [5.61, 2.076, 19.183], [3.862, 4.592, 15.887], [9.124, 9.743, 21.501], [9.124, 3.361, 17.616], [5.627, 3.023, 22.892], [2.149, 3.426, 17.692], [7.364, 4.531, 17.81], [5.644, 5.971, 17.672], [5.798, 7.191, 19.177], [5.622, 7.022, 21.293], [2.567, 7.299, 15.13], [0.377, 5.605, 21.776], [2.125, 4.488, 21.494], [7.376, 9.411, 23.316], [0.375, 4.167, 23.31], [-0.098, 8.835, 16.217], [9.125, 8.266, 22.884], [7.285, 0.616, 19.639], [7.441, 5.8, 19.62], [2.378, 8.722, 18.066], [5.628, 3.479, 17.626], [0.43, 4.782, 15.825], [1.989, 7.121, 19.152], [3.875, 10.857, 21.792], [0.446, 0.562, 19.684], [9.128, 7.018, 21.297], [0.394, 4.457, 17.888], [7.376, 10.859, 21.794], [5.627, 4.493, 21.497], [7.376, 1.725, 23.269], [2.126, 3.02, 22.892], [0.375, 10.857, 21.792], [9.129, 4.489, 21.492], [7.378, 5.605, 21.773], [0.378, 1.724, 23.268], [3.873, 9.409, 23.312], [9.097, 1.936, 19.154], [3.876, 1.723, 23.267], [3.846, 0.671, 19.591], [3.858, 6.154, 19.569], [2.09, 5.913, 17.616], [7.382, 3.112, 19.379], [5.626, 9.747, 21.504], [7.379, 4.168, 23.306], [5.626, 1.774, 21.31], [5.624, 8.265, 22.883], [5.165, 8.952, 18.717], [0.478, 9.918, 17.947], [0.164, 8.31, 19.144], [3.875, 5.604, 21.775], [2.124, 9.743, 21.501], [5.554, 0.849, 17.498], [9.126, 1.77, 21.311], [9.166, 10.876, 17.811], [7.373, 6.97, 23.247], [3.898, 3.24, 19.47], [2.138, 2.031, 19.192], [0.372, 5.777, 19.602], [7.325, 10.067, 15.856], [3.874, 4.166, 23.308], [9.195, 5.662, 15.156], [3.841, 10.09, 17.707], [9.125, 7.039, 19.173], [7.163, 10.014, 17.91], [3.647, 0.948, 15.122], [7.936, 7.404, 14.562], [1.544, 9.795, 14.427], [7.444, 4.859, 15.756], [4.582, 4.699, 13.156], [8.759, 9.243, 14.912], [4.124, 8.04, 14.949], [0.228, 5.863, 12.459], [6.164, 2.52, 14.816], [7.623, 8.204, 18.648], [0.077, 7.106, 14.113], [1.076, 8.239, 15.01], [5.687, 0.812, 15.324], [9.198, 5.957, 17.489], [2.235, 5.254, 15.084], [9.467, 4.785, 13.488], [2.025, 0.705, 17.604], [5.599, 4.314, 14.824], [4.582, 9.2, 16.088]]}, "run_times": ["melt and quench of 2 cells with the learned potential PET-MAD, 64 runs (164 atoms): 2,057 to 5,938 s each on 4 vCPUs (AMD EPYC, Intel Xeon).", "r²SCAN relaxation, 128 runs (164 atoms): 103 to 852 s each on 16 vCPUs (AMD EPYC, Intel Xeon).", "HSE06 single point, 4 runs (164 atoms): 403 to 654 s each on 16 vCPUs (AMD EPYC)."]}